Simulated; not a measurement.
{"formula": "VCr2B4", "space_group": "Immm", "property": "magnetic ground state among collinear orders", "method": {"name": "r²SCAN", "program": "dft", "known_error": "On metals of V to Ni other than oxides and halides in our tests, it told rightly whether a magnet has a net moment or is an antiferromagnet in 82 of 96, made strong magnets' net moments 14% too large on average, and gave moments to 13 of 22 that have no magnetic order. Its competing phases and elements may have used any of our builds. Put on one zero, their energies agreed within 0.13 meV per atom in nine of ten, but about one magnetic run in fifty ended in another state."}, "notes": ["The moments are spins alone, and a site's is that within a sphere whose radius is about 0.4 of its atom's shortest bond.", "r²SCAN puts the magnetic metals Cr, Fe and Co too low in energy beside many of their compounds, so one that has been made can seem unstable, most of all where that element is among its competing phases.", "Plain r²SCAN's moments in the antiferromagnetic metals that we tested were about right where the measured ones are large, but 1 to 2 μB too high where those are about 2 μB or less. Plain r²SCAN also gives moments, small or large, to many metals that have no magnetic order."], "caution": "Some of these results are doubtful; see the notes after them.", "values": {"magnetic_order": "antiferromagnetic", "kind_of_order_is_decided_in_this_method": true, "net_moment_μB_per_formula_unit": 0.0, "site_moments_μB": {"Cr": [1.23, -1.23]}, "list_of_orders": [{"order": "the ground state's order (spins opposed in half of the Cr–Cr pairs at 2.65 Å, all at 2.94 Å and all at 4.84 Å)", "energy_meV_per_magnetic_atom": -31}, {"order": "spins opposed in half of the Cr–Cr pairs at 2.65 Å, all at 2.94 Å and none at 4.84 Å (1.0 μB on Cr)", "energy_meV_per_magnetic_atom": -27}, {"order": "spins opposed in half of the Cr–Cr pairs at 2.65 Å, 3/4 at 2.94 Å and all at 4.84 Å (0.9 μB on Cr)", "energy_meV_per_magnetic_atom": -25}, {"order": "spins opposed in half of the Cr–Cr pairs at 2.65 Å, half at 2.94 Å and all at 4.84 Å (0.8 μB on Cr)", "energy_meV_per_magnetic_atom": -21}, {"order": "parallel spins (0.3 μB on Cr)", "energy_meV_per_magnetic_atom": 0}]}, "structure": {"cell": {"a": 2.947, "b": 2.986, "c": 12.99}, "sites": [["V", "2a", 0, 0, 0], ["Cr", "4j", 0.5, 0, 0.186], ["B", "4i", 0, 0, 0.4333], ["B", "4j", 0.5, 0, 0.3604]], "relaxed_in": "r²SCAN", "starting_structure": "a calculated one from the Alexandria database"}, "ground_state": {"method": "r²SCAN", "program": "dft", "energy_above_hull_meV_per_atom": 4}, "notes_on_the_results": {"notes": ["By their coarse meshes of k-points, the list's energies can be several meV off.", "Spins are opposed in half of the Cr–Cr pairs at 2.68 Å and in all at 2.95 Å.", "This is the lowest state found from 18 collinear starts. The list's distances and energies, per Cr, are from rougher runs with fewer k-points, on the structure relaxed from parallel spins. With the two compared states relaxed and with the full k-points, this state lies 41 meV per Cr below parallel spins. The list leaves out further states, from −10.1 up."]}}